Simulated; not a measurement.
{"capacitor": "A film of wurtzite Ga₀.₆₇Sc₀.₃₃N (0001), 8 cation planes thick, at the polar bulk's lattice, between Pd(111) electrodes", "model": "It's a periodic stack at 0 K, which starts as one domain with abrupt, coherent interfaces, though the search may move their outermost anions. One slab of the electrode joins the film's top to the next image's bottom, which shorts the capacitor. The cell's area is 28.4 Å², each plane has 3 of the film's cations, and the electrodes are strained onto it. The alloy is one ordered arrangement, with the same composition in every layer, and its rarer cations in zigzag chains of neighbours across the film, so its gap can differ from a random alloy's. Unless a change is named, the film starts stoichiometric, in whole bilayers. Polarisation is counted from the flat, layered form's, so it points to the metal-polar face.", "method": "Plane-wave PAW DFT in VASP 6.6.1 at 520 eV, with 5 irreducible k-points, Gaussian smearing of 0.15 eV and no spin. For each face the learned potential PET-MAD proposed structures, from a basin-hopping search of the registry and the outermost atoms' places, at one orientation of the electrode. Where it found several low ones, they were ranked by three DFT steps each, in a film of 6 cation planes whose middle was held as in the bulk. The whole stack's atoms and its third cell vector were then relaxed in r²SCAN+rVV10, with PET-MAD proposing the steps. Every other method is a single point on that structure. A barrier is the distance from the Fermi level to the film's band edge, extrapolated to its outermost cations along the straight line of the electrostatic potential at its middle's atoms, whose slope is the field. In a polar (001) fluorite that line is fitted with a tail from each face, which falls to 31% a plane, so its field is the one that the middle would have without the faces' distortions. r²SCAN+rVV10's edges are those of a crystal that repeats the film's middle, on a Γ-centred mesh and without spin–orbit coupling. Each other method's edges are those, moved by its difference from r²SCAN+rVV10 in the bulk. r²SCAN+rVV10, PBEsol, LDA and RPBE, whose gaps are too small, are each self-consistent in the whole stack. The values with HSE06's edges keep r²SCAN+rVV10's potential and Fermi level in the stack. The polarisation is the Berry phase of the crystal that repeats the middle, and the displacement field adds the electrons' response to the film's field, by PBEsol's optical permittivity. A layer's offset is null where it lacks a fifth or more of the bulk's anions. A contact is a pair within 1.2 times the sum of its covalent radii, and isn't a bond where anions lie between two metals.", "known_errors": "These ideal interfaces miss our marks against measured ones, which are rough, oxidised and full of defects. Our 52 barriers with HSE06's edges are a mean of 0.6 eV (28%) off, counting three that we couldn't calculate as wholly wrong, and their changes between electrodes 0.47 eV (94%), with 71% of signs right. In GaN the Fermi level always came out too near the valence band, by up to 1.2 eV. In our own tests, HSE06 in the whole stack differed from its edges alone by a mean of 0.15 eV, and by up to 0.7 (25%). An electrode twice as thick moved two stacks' barriers by up to 0.07 eV (3%), and Quantum ESPRESSO matched VASP's PBEsol barriers to a mean of 0.01 eV (under 1%). The barriers' changes on switching also miss our mark. Eight are a mean of 0.7 eV (130%) from measured ones, which is worse than guessing no change. SrRuO₃'s screening length on BaTiO₃ is 2.1 and 3.4 times two measured ones. An electrode twice as thick moved two stacks' changes by 0.05 eV (14 and 10%). Faces of nearly the same energy can have very different barriers, and the search can miss a lower one. Between HfO₂, Hf₀.₅Zr₀.₅O₂ and ZrO₂ on one electrode, beyond the usual shift between those films, 30% of the barriers differed by over 0.25 eV (14% of their mean), and the worst by 2.5 eV, which can reverse the change on switching. So such a difference may come from the face that was found, and not from the film or electrode.", "numerical_checks": "The relaxation took 4 DFT points, and left a largest force of 0.029 eV/Å. A single point with spin ended with moments of up to 0.38 µB, on Pd, and an energy 0.119 eV a cell lower. A finer k-mesh moves PBEsol's barriers by up to 0.023 eV (0.7% of its gap), and the voltage across the film from -0.145 to -0.157 V (by 8%). Spin moves r²SCAN+rVV10's barriers by up to 0.015 eV (0.4% of its gap), and the voltage across the film from -0.155 to -0.156 V (by 1%).", "the_film's_bulk": {"lattice": "stress-free", "atoms_in_its_cell": 12, "that_cell's_r²SCAN+rVV10_edges_A": [5.725, 5.725, 5.174], "angles_deg": [90.0, 90.0, 120.0], "gaps_eV": {"r²SCAN+rVV10": 3.49, "PBEsol": 3.05, "LDA": 3.09, "RPBE": 3.19, "HSE06": 4.32}, "the_polar_phase's_r²SCAN+rVV10_polarisation_across_the_film_uC_per_cm2": 114.9, "its_PBEsol_optical_permittivity": 6.32}, "the_electrodes": {"crystal": "fcc Pd", "face": "Pd(111)", "r²SCAN+rVV10_bulk_a_b_c_A": [3.899, 3.899, 3.899], "principal_strains_to_fit_the_film_percent": [3.8, 3.8], "atomic_planes": 5, "atoms_in_its_first_plane": {"Pd": 4}}, "on_switching": {"about": "The downward state is the upward one inverted. Each polarity has its own lowest interfaces, so these include any change in their bonding or registry, which a real electrode may not follow. The effective screening length is ε₀ times the barrier's change over the displacement field's, and is negative where that bonding outweighs the imperfect screening.", "either_electrode": {"electron_barrier_with_the_polarisation_pointing_away_less_towards_it_eV": {"r²SCAN+rVV10": 0.15, "PBEsol": 0.15, "LDA": 0.16, "RPBE": 0.16, "the_methods_agree_in_sign": "yes", "PBEsol_on_a_finer_k-mesh": 0.16, "r²SCAN+rVV10_with_spin": 0.16}, "r²SCAN+rVV10_effective_screening_length_A": 0.006}}, "polarised_upwards": {"outcome": "It stays polar, with 99% of the bulk's polarisation across its middle.", "between_the_outermost_cation_planes_A": 18.19, "barriers_at_the_bottom_and_top_eV": {"HSE06's edges on r²SCAN+rVV10's line-up": {"for_electrons": [2.59, 2.44], "for_holes": [1.72, 1.88]}, "r²SCAN+rVV10": {"for_electrons": [2.26, 2.11], "for_holes": [1.22, 1.37]}, "PBEsol": {"for_electrons": [1.96, 1.82], "for_holes": [1.08, 1.22]}, "LDA": {"for_electrons": [2.02, 1.86], "for_holes": [1.07, 1.22]}, "RPBE": {"for_electrons": [2.06, 1.91], "for_holes": [1.11, 1.27]}, "PBEsol_on_a_finer_k-mesh": {"for_electrons": [1.98, 1.83], "for_holes": [1.06, 1.21]}, "r²SCAN+rVV10_with_spin": {"for_electrons": [2.25, 2.09], "for_holes": [1.23, 1.39]}}, "upward_field_in_the_film_MV_per_cm": {"r²SCAN+rVV10": -0.9, "PBEsol": -0.8, "LDA": -0.9, "RPBE": -0.9}, "r²SCAN+rVV10_in_the_middle": {"upward_polarisation_of_its_structure_at_no_field_uC_per_cm2": 114.4, "upward_displacement_field_uC_per_cm2": 113.9, "strain_across_the_film_percent": 0.0}, "r²SCAN+rVV10_cation_planes_from_the_bottom": {"height_A": [0.0, 2.61, 5.21, 7.79, 10.38, 12.96, 15.55, 18.19], "cations'_offset_above_their_layer's_anions_A": [0.54, 0.58, 0.58, 0.58, 0.58, 0.58, 0.58, 0.63], "that_offset_in_the_bulk_A": [0.58, 0.58, 0.58, 0.58, 0.58, 0.58, 0.58, 0.58], "states_at_the_Fermi_level_per_eV_and_cation": [0.036, 0.0052, 0.00075, 0.00015, 0.0003, 0.0014, 0.015, 0.031], "cations'_mean_Bader_charge_e": [1.69, 1.7, 1.7, 1.7, 1.7, 1.7, 1.7, 1.54]}, "r²SCAN+rVV10_interfaces": {"bottom": {"outermost_cations_to_the_electrode's_first_plane_A": 2.59, "that_plane's_buckling_A": 0.32, "outermost_non-metals'_heights_beyond_those_cations_A": {"N": [0.45, 0.58, 0.59]}, "contacts_from_the_film_to_the_electrode": [{"pair": "N–Pd", "per_nm2": 10.6, "shortest_and_mean_A": [2.07, 2.08]}, {"pair": "Sc–Pd", "per_nm2": 14.1, "shortest_and_mean_A": [2.69, 3.38]}, {"pair": "Ga–Pd", "per_nm2": 21.1, "shortest_and_mean_A": [3.05, 3.07]}], "Bader_charge_of_the_electrode's_nearer_half_e_per_nm2": 1.35, "outermost_non-metals'_mean_Bader_charges_e": {"N": -1.44}, "search": "PET-MAD relaxed 192 structures, and DFT tried 3. In J/m² over the chosen one they had 0.00, 0.05, 0.06 in r²SCAN+rVV10, roughly, and 0.00, 0.09, 0.13 on PET-MAD."}, "top": {"outermost_cations_to_the_electrode's_first_plane_A": 2.26, "that_plane's_buckling_A": 0.25, "outermost_non-metals'_heights_beyond_those_cations_A": {"N": [-0.67, -0.67, -0.56]}, "contacts_from_the_film_to_the_electrode": [{"pair": "Ga–Pd", "per_nm2": 14.1, "shortest_and_mean_A": [2.47, 2.67]}, {"pair": "Sc–Pd", "per_nm2": 14.1, "shortest_and_mean_A": [2.53, 3.1]}], "Bader_charge_of_the_electrode's_nearer_half_e_per_nm2": -3.09, "outermost_non-metals'_mean_Bader_charges_e": {"N": -1.63}, "search": "PET-MAD relaxed 192 structures, and DFT tried 4. In J/m² over the chosen one they had 0.00, 0.03, 0.01, 0.12 in r²SCAN+rVV10, roughly, and 0.00, 0.03, 0.04, 0.17 on PET-MAD."}}, "r²SCAN+rVV10_structure": {"formula": "N24Sc8Ga16Pd20", "cell_A": [[5.725, 0.0, 0.0], [-2.862, 4.958, 0.0], [-0.093, 1.849, 31.816]], "atoms_x_y_z_A": "Pd 4.16 0.84 -4.80; Pd 2.88 3.30 -4.79; Pd 1.39 0.94 -4.79; Pd -0.05 3.35 -4.76; Pd 5.66 0.03 -2.81; Pd -1.38 2.40 -2.54; Pd 1.48 2.64 -2.53; Pd 2.63 0.04 -2.49; N -1.01 1.82 -0.59; N 1.85 3.19 -0.58; N 2.08 0.02 -0.45; Sc -0.01 0.02 -0.12; Ga 0.04 3.30 0.06; Ga 2.90 1.70 0.06; N 2.96 1.77 2.01; N 0.09 3.23 2.02; N 5.67 0.03 2.06; Sc 1.97 0.03 2.59; Ga -0.92 1.70 2.62; Ga 1.94 3.31 2.62; N -0.99 1.77 4.58; N 1.87 3.24 4.58; N 2.01 0.02 4.72; Sc 5.70 0.02 5.19; Ga 0.03 3.29 5.21; Ga 2.90 1.71 5.21; N 0.10 3.23 7.16; N 2.96 1.78 7.16; N 5.67 0.02 7.32; Sc 2.00 0.02 7.75; Ga -0.93 1.71 7.81; Ga 1.93 3.29 7.81; N -1.00 1.78 9.76; N 1.86 3.22 9.76; N 2.02 0.02 9.89; Sc 5.70 0.02 10.33; Ga 0.03 3.29 10.40; Ga 2.90 1.71 10.40; N 0.10 3.22 12.35; N 2.97 1.77 12.35; N 5.67 0.02 12.46; Sc 1.99 0.02 12.91; Ga -0.93 1.70 12.98; Ga 1.94 3.29 12.99; N -0.99 1.77 14.93; N 1.87 3.22 14.94; N 2.03 0.02 15.04; Sc 5.71 0.02 15.51; Ga 0.03 3.29 15.57; Ga 2.90 1.69 15.57; N 0.10 3.22 17.52; N 2.96 1.75 17.52; N 5.66 0.02 17.63; Ga 1.95 3.29 18.17; Sc 1.97 0.00 18.18; Ga -0.93 1.70 18.22; Pd 5.57 0.24 20.33; Pd 4.14 2.74 20.44; Pd 1.28 2.70 20.48; Pd 2.75 0.26 20.57; Pd -0.17 1.86 22.65; Pd -1.60 4.38 22.67; Pd 1.32 4.35 22.68; Pd 2.71 1.91 22.70; Pd -0.16 3.54 24.84; Pd 2.72 3.55 24.86; Pd 1.28 1.08 24.86; Pd 4.14 1.04 24.86"}}, "run_times": ["r²SCAN+rVV10 relaxation of the film's bulk crystal in VASP (12 atoms): 2,626 s on 32 vCPUs (AMD EPYC).", "r²SCAN+rVV10, PBEsol, LDA, RPBE, TASK band edges of the film's bulk crystal in VASP (12 atoms): 239 s on 32 vCPUs (AMD EPYC).", "HSE06 band edges of the film's bulk crystal in VASP (12 atoms): 3,749 s on 32 vCPUs (AMD EPYC).", "r²SCAN+rVV10 Berry phases and PBEsol optical permittivity of the film's bulk crystal in VASP (12 atoms): 886 s on 32 vCPUs (AMD EPYC).", "r²SCAN+rVV10 relaxation of an electrode's bulk crystal in VASP (4 atoms): 240 s on 16 vCPUs (AMD EPYC).", "search for an interface's structure with the learned potential PET-MAD, 2 runs (44 atoms): 193 to 220 s each on 32 vCPUs (AMD EPYC).", "first relaxation of a capacitor with the learned potential PET-MAD, 7 runs (56 to 68 atoms): 12 to 22 s each on 8 vCPUs (AMD EPYC).", "r²SCAN+rVV10 relaxation of a capacitor in VASP, with steps from PET-MAD, 7 runs (56 to 68 atoms): 710 to 1,958 s each on 32 vCPUs (AMD EPYC).", "r²SCAN+rVV10 single point of a capacitor in VASP, with Bader charges by critic2 (68 atoms): 715 s on 32 vCPUs (AMD EPYC).", "PBEsol, LDA, RPBE single points of a capacitor in VASP (68 atoms): 481 s on 32 vCPUs (AMD EPYC).", "PBEsol single point of a capacitor in VASP (68 atoms): 542 s on 32 vCPUs (Intel Xeon).", "r²SCAN+rVV10 single point of a capacitor with spin in VASP (68 atoms): 1,088 s on 32 vCPUs (AMD EPYC).", "r²SCAN+rVV10 band edges and Berry phase of a crystal that repeats the film's middle in VASP (12 atoms): 138 s on 32 vCPUs (AMD EPYC)."]}